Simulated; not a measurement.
{"formula": "CrSi", "space_group": "P2_13", "property": "dilute substitutional solute", "of": {"solute": "Ca"}, "method": {"name": "r²SCAN supercell, relaxed in a fixed cell and corrected for its strain", "program": "dft", "known_error": "In pure non-magnetic metals, plain r²SCAN missed 22 measured heats of solution by 0.13 eV on average and up to 0.5, 32 changes of volume by 0.6 Å³ and up to 3.8, with transition metals' the worst, and 18 bindings with a vacancy by 0.07 eV and up to 0.2, and all three heats at saturation were 0.3 to 0.7 eV too high; no compound was checked; no magnet was checked in this functional."}, "notes": ["One atom of Ca took the place of one of Cr or Si in a ferrimagnetic supercell of 72 atoms that repeats every 10.4 Å, and the atoms were relaxed in the fixed cell. Each of four unlike sites was calculated.", "The remaining notes are on the crystal's structure and ground state.", "r²SCAN puts the magnetic metals Cr, Fe and Co too low in energy beside many of their compounds, so one that has been made can seem unstable, most of all where that element is among its competing phases.", "r²SCAN can give a metal moments that are too large, or that the real one lacks, and can choose the wrong order."], "caution": "The crystal's structure or ground state is in some doubt; see the notes after the results.", "structure": {"cell": {"a": 4.621}, "sites": [["Cr", "4a", 0.1114, 0.1114, 0.1114], ["Si", "4a", 0.4039, 0.4039, 0.4039]], "relaxed_in": "r²SCAN", "starting_structure": "a measured one from the Crystallography Open Database"}, "values": {"replaces": "Cr", "heat_of_solution_from_its_element_eV": 2.23, "chemical_potential_of_the_replaced_atom_for_that_heat_from_its_element_eV": -0.15, "heat_of_solution_at_saturation_eV": 3.12, "change_of_volume_Å3_per_solute_atom": 17.2}, "ground_state": {"method": "r²SCAN", "program": "dft", "energy_above_hull_meV_per_atom": 70, "magnetic_order": "ferrimagnetic", "kind_of_order_is_decided_in_this_method": false}, "notes_on_the_results": {"notes": ["Its heat of solution on Cr is 2.23 eV, counted from fcc Ca (space group Fm-3m). By these energies the host lies above a mixture of other phases, and so can't grow in equilibrium. The conditions that those would set stand in for its growth, with a chemical potential, counted from the element at 0 K, of −0.15 eV for Cr. The heat would be 2.55 eV on Cr, 3.02 eV on Si and 3.05 eV on Si. At saturation the heat on Cr is 3.12 eV, with chemical potentials, counted from the elements at 0 K, of −0.89 eV for Ca and −0.15 eV for Cr, in equilibrium with solid Cr₅Si₃ (structure by analogy), solid CrSi₂ from the Materials Project and solid CaSi from the Materials Project. That heat depends on how stable solid Cr₅Si₃ really is, for which only a predicted structure was used. The higher the heat at saturation, the less dissolves. The host lies 70 meV per atom above its competing phases of other formulas, and is taken as level with them for the chemical potentials, which is a convention: setting them by the host and some of those phases could move a heat by many times that much.", "With the Ca on Cr, relaxing moves the nearest atoms: 7 Si by between 0.05 Å inwards and 0.55 Å outwards. The Ca ends 0.44 Å off the site, and as nearest neighbours has 7 Si at 2.69 to 2.78 Å and 6 Cr at 2.78 to 3.12 Å. By the cell's stress and the host's bulk modulus, each atom of Ca would swell the crystal by 17.2 Å³, or 140% of a mean atom's volume. For the fixed cell's strain, 0.11 eV has been taken off its energy there. For a large misfit, larger cells changed the heats by up to 0.2 eV in our three tests, and may change them by more. The Ca has next to no moment. It changes the crystal's net moment by +1.42 μB.", "On Cr the Ca would change the volume by +17.2 Å³, has next to no moment, and has 7 Si at 2.73 Å and 6 Cr at 2.78 to 3.08 Å. On Si it would change the volume by +18.0 Å³, has next to no moment, and has 7 Cr at 2.57 to 2.75 Å and 6 Si at 2.83 to 2.89 Å. On Si it would change the volume by +18.5 Å³, has a moment of 0.12 μB along the host's, and has 7 Cr at 2.60 to 2.68 Å and 6 Si at 2.86 to 2.92 Å.", "No site between the atoms was calculated. Each cell was relaxed again after the Ca had been pushed 0.3 Å off its place, so that no symmetry could hold it. That gained no more than 0.02 eV. A lower form may still have been missed. Zero-point motion and the entropy of vibrations are left out.", "The remaining notes are on the crystal's structure and ground state.", "The magnetic order is undecided, since the lowest states are too close to rank with confidence.", "In its magnetic order, a distortion strains the crystal by up to 0.7% and shifts atoms by up to 0.05 Å, which is averaged out in the structure that is given."]}, "run_times": {"this_property": ["Choice of a supercell: 2 s on 16 vCPUs (AMD EPYC).", "r²SCAN single point (8 atoms, 1,458 k-points, spin-polarised): 24 s on 16 vCPUs (Intel Xeon).", "r²SCAN single point, 6 runs (spin-polarised): from 19 s (8 atoms, 1,458 k-points) to 18 min (72 atoms, 162 k-points) on 16 vCPUs, summing to 39 min.", "r²SCAN relaxation in a fixed cell, 12 runs (72 atoms, 3×3×3 k-mesh, spin-polarised): from 87 s (5 steps) to 15 min (14 steps) on 16 vCPUs (AMD EPYC), summing to 48 min.", "Together these used 23 vCPU-hours.", "Its runs, timed or not, include those on the perfect crystal, but not any shared ones behind its elements' energies and its competing phases."]}}